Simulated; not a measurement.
{"formula": "CaNbIr", "space_group": "P4/nmm", "property": "optical response and colour of a metal", "method": {"name": "r²SCAN", "program": "dft", "known_error": "In our tests on 21 metals, its reflectance near 633 nm missed the measured one by 4 percentage points in the median, but by 19 to 28 in copper, TiN and AuAl₂, and in an earlier test by 38 in VN."}, "notes": ["The spectrum is that of independent particles, without local fields or spin–orbit coupling. The free electrons' damping isn't calculated, but taken as 0.1 eV. The transitions between bands are smeared by 0.1 eV, and their lifetimes, which would smooth peaks and dips, are left out.", "A reflectance is a flat surface's at normal incidence, and the colour is that of its mirror reflection in daylight. They and ε are means over polarisations. The film is free-standing and has that mean ε, and the sunlight is AM1.5G. The sphere is far smaller than the wavelength, and a value for a range is a mean over photon energy. The dip is the lowest clear local minimum from 390 to 750 nm, and its place is only rough.", "The lowest plasmon is taken as the first energy at which ε₁ rises through zero with an ε₂ under 2, or under 5 if that zero is sharp. The strongest peak of energy loss can lie far higher. Over 8 eV ε₁ often grazes zero, so the plasmon can be many eV wide, and another zero could have counted. Its energy hasn't been tested against measurement."], "values": {"unscreened_plasma_energy_of_free_electrons_eV": 3.97, "least_unscreened_plasma_energy_over_polarisations_eV": 1.92, "polarisation_of_plasmon_and_onset": "across c", "lowest_plasmon_eV": 13.11, "interband_onset_eV": null, "reflectance_percent": {"450 nm": 33, "550 nm": 39, "633 nm": 43, "650 nm": 43}, "permittivity_at_633_nm": {"ε1": 7.3, "ε2": 13}, "dip_in_reflectance": {"wavelength_nm": 450, "reflectance_percent": 33}, "interband_ε2": {"0.5 eV": 41, "0.75 eV": 18, "1 eV": 10, "1.25 eV": 7.2, "1.5 eV": 7.7, "2 eV": 13, "3 eV": 8.4, "5 eV": 12}, "colour_CIELAB": {"L*": 69, "a*": 2, "b*": 7, "C*": 7}, "sunlight_absorbed_by_an_opaque_piece_percent": 55, "daylight_through_a_10_nm_film_percent": 35, "width_of_hyperbolic_range_eV": 0.0, "absorption_of_a_small_sphere_in_water_um2_per_um3": {"400 to 700 nm": 15, "700 to 1350 nm": 8.9}, "mean_interband_ε2_from_800_to_2500_nm": 15}, "structure": {"origin_choice": 2, "cell": {"a": 4.516, "c": 6.888}, "sites": [["Ca", "2c", 0.25, 0.25, 0.3638], ["Nb", "2a", 0.75, 0.25, 0], ["Ir", "2c", 0.25, 0.25, 0.825]], "relaxed_in": "r²SCAN", "starting_structure": "a calculated one from the Alexandria database"}, "ground_state": {"method": "r²SCAN", "program": "dft", "energy_above_hull_meV_per_atom": 16, "magnetic_order": "none"}, "notes_on_the_results": {"notes": ["The free electrons' plasma energy is 3.97 eV (4.7 across c and 1.9 along c). The plasmon is given for light polarised across c, where the crystal conducts best. That polarisation's ε₁ first rises through zero at 1.45 eV, but with an ε₂ of 9.0 that is too damped to count as a plasmon. The lowest zero that is sharp, or has little loss, is the plasmon at 13.11 eV.", "Up to 8 eV, the mean ε₂ of the transitions between bands has local peaks of 42 at 0.5 eV, 14 at 2.1 eV and 16 at 4.0 eV. For light polarised across c, the ε₂ of the transitions between bands is already over 1 at 0.3 eV, the lowest energy that is looked at, so no onset is given. A clear window, in which it stays under 1 just above the plasmon, is looked for only where the plasmon lies under 5 eV.", "At 633 nm, depending on the polarisation, it reflects 41% across c and 48% along c, a contrast of 7 points.", "Between 0.5 and 5 eV, a small sphere of it in water absorbs with its most prominent peak at 3.44 eV, where its cross-section for each volume is 19 μm² per μm³ and ε is 3.2 + 7.7i for the polarisation that absorbs most. By 5 eV that cross-section has risen further, to 40. The sphere's plasmon needs ε₁ near −3.5 and a small ε₂.", "From 4.74 eV to 5.41 eV, ε₁ is negative for one polarisation and positive for another, and that is the widest of several such stretches. But to count as hyperbolic it has to be larger in size than ε₂ in both, and no such range is 0.05 eV wide. Within that stretch it comes nearest at 4.93 eV, where ε is −4.0 + 15i across c and 2.4 + 9.3i along c."]}, "run_times": {"this_property": ["r²SCAN single point with independent-particle optics (6 atoms, 400 k-points, 100-point k-mesh for the optics, 112 bands, k·p interpolation between the k-points): 47 s on 4 vCPUs (AMD EPYC)."]}}